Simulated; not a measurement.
{"formula": "Gd6FeBi2", "space_group": "P-62m", "property": "surface energy and work function", "of": {"face": "(1 0 -1 0)", "termination": "Gd, with Bi at 0.56 Å beneath it as cut"}, "method": {"name": "r²SCAN+rVV10 on a slab", "program": "dft", "known_error": "In our r²SCAN tests on four faces of Fe and Ni, work functions were 0.25 to 1.0 eV too low, and Fe's mean surface energy matched measurement; other magnets' are untested."}, "notes": ["The slab was started in the crystal's magnetic order, and no other was tried at the face.", "The surface stress is rough: in our test on one face of a metal, it went from 0.8 to 1.9 N/m with the mesh and the thickness.", "The moments are sizes, for each element's outermost atoms, however deep those lie. Each is within a sphere whose radius is about 0.4 of its atom's shortest bond, so a change in that bond at the face changes the value by that alone.", "The cut breaks 16.9 Gd–Bi (3.28 to 3.30 Å) and 11.3 Gd–Gd (3.64 Å) bonds per nm², for the two new faces together.", "The values leave out spin–orbit coupling.", "The remaining notes are on the crystal's structure and ground state.", "r²SCAN+rVV10 can give a metal moments that are too large, or that the real one lacks, and can choose the wrong order."], "structure": {"cell": {"a": 8.365, "c": 4.242}, "sites": [["Gd", "3f", 0.4112, 0, 0], ["Gd", "3g", 0.7647, 0, 0.5], ["Fe", "1a", 0, 0, 0], ["Bi", "2d", "1/3", "2/3", 0.5]], "relaxed_in": "r²SCAN+rVV10", "starting_structure": "a measured one from the Crystallography Open Database", "slab": {"atoms": 18, "thickness_A": 14.5, "surface_cell": {"a": 4.24, "b": 8.37, "gamma": 90.0}}}, "values": {"surface_energy_J_per_m2": 1.04, "work_function_eV": 3.34, "tensile_surface_stress_averaged_over_directions_N_per_m": 0.3, "outer_atoms_move_out_from_slab_middle_A": {"Gd": -0.32}, "moment_within_spheres_of_topmost_atoms_μB": {"Gd": 7.49, "Fe": 2.8}, "their_moment_within_spheres_in_the_crystal_μB": {"Gd": 7.52, "Fe": 2.78}}, "ground_state": {"method": "r²SCAN+rVV10", "program": "dft", "energy_above_hull_meV_per_atom": 0, "magnetic_order": "ferrimagnetic"}, "notes_on_the_results": {"notes": ["The slab is bare and stoichiometric. A learned potential (PET-OMat, with Tb for Gd) chose its cut and starting positions, from which r²SCAN+rVV10 relaxed it. A reconstruction may have been missed, and no other thickness was tried."]}, "run_times": {"this_property": ["The learned potential PET-OMat, first guess at the structure, which DFT may not use (9 atoms): 7 s on 4 vCPUs (AMD EPYC).", "The learned potential PET-OMat, screening and relaxations of candidate slabs, 3 runs (at most 96 atoms): from 25 s (1 face) to 2.8 min (10 faces) on 16 vCPUs, summing to 3.7 min.", "r²SCAN+rVV10 relaxation in a fixed cell, 3 runs (spin-polarised, cell with vacuum): from 2.0 min (18 atoms, 45 k-points, 6 steps) to 3.5 min (27 atoms, 25 k-points, 8 steps) on 16 vCPUs (AMD EPYC), summing to 8.2 min.", "r²SCAN+rVV10 single point, 6 runs (spin-polarised): from 39 s (9 atoms, 784 k-points) to 3.5 min (27 atoms, 52 k-points, cell with vacuum) on 16 vCPUs (AMD EPYC), summing to 11 min.", "Together these used 6.1 vCPU-hours.", "These runs were for 3 cuts of its faces together."]}}